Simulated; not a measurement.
{"property": "core-level binding energies and their shifts (XPS)", "surface": "TiN(111), with a full layer of F in the places of the next N", "species": "The face's own top atoms, with nothing added.", "structure_from": "r²SCAN+rVV10 in our DFT code relaxed it.", "series": ["Core levels of TiN(111), changing how the surface is ended"], "slab": "The slab was cut from the bulk crystal, with 7 atomic layers, of which 4 are Ti. The lowest 3 are held at the bulk's places. A held layer of O covers its back. Here its cell has 48 Ti, 36 N, 12 F and 12 O in all, on 0.93 nm². The full, ordered layer is an idealised ending.", "definition": "A binding energy is the energy that takes one electron out of that atom's core shell, with the other electrons relaxed and the nuclei held, as in the main line of an X-ray photoelectron spectrum (XPS). It counts from the Fermi level. For a shift from a gas, the clean face's work function is added. A shift is this line less the other, so that a positive one is a higher binding energy. Its initial-state part is the change in the depth of the shell's Kohn–Sham level without a hole, and its final-state part is the rest, which is negative where the hole is better screened. Satellites, multiplets and vibrations are left out.", "method": "Plane-wave PAW DFT in VASP 6.6.1, in r²SCAN, RPBE and PBEsol, all on that one structure, with a cutoff of 450 eV, real-space projectors, Gaussian smearing of 0.15 eV, a shifted 3×3 mesh, and the Coulomb kernel cut off across the vacuum. The PAW files are Ti_sv, N_GW, F and O. Each energy is the difference of two self-consistent total energies, with and without the hole (ΔSCF). The hole is spherical and has no spin, and the rest of the core is frozen. The runs have no spin. The electron goes to the Fermi level. Our own classical correction, for a charge and its mirror image with the calculated dipole, takes out the repulsion of the hole's periodic images. Charges are Bader's, from critic2, and count the hole's own. They're only a rough guide to a shift, since a hole makes its atom's basin swell, and the border between two atoms of one element moves easily. A bond here is a distance within about 0.4 Å of the sum of two covalent radii.", "scale": "The calculation gives only differences, so each functional is made to match one measured line of each element, which no shift depends on: F 1s at 694.31 eV in HF gas (as given by Beach, 1985); Ti 2p3/2 at 453.8 eV from the Fermi level in titanium (as given by the X-Ray Data Booklet); N 1s at 405.52 eV in NH3 gas (as given by Jana and Herbert, 2023).", "known_errors": "Our lab check was on faces of metals, clean and with atoms or small molecules. r²SCAN missed 19 measured shifts of the substrate's own top atoms by 0.07 eV on average, or 20% of their mean size (RPBE by 0.06 eV and PBEsol by 0.06 eV), and by 0.1 at most, and had the right sign in 15 of the 15 of 0.2 eV or more. It missed 34 binding energies by 0.20 eV on average, or 0.05% (RPBE by 0.26 eV and PBEsol by 0.27 eV), and by 0.7 at most. In a change of those from one species or surface to another it missed by 0.29 eV, or 23% of the changes' mean size. That met our own marks. It had no case like this one, with such a species on this sort of substrate, so these values' errors may be larger. The scale of Ti is set in a metallic crystal, and carries over to other materials less well. On such scales r²SCAN's binding energies of gases were off from measurements by -0.1 to +0.1 eV for Sn, -1.2 to -0.3 eV for Ti, -1.1 to -0.3 eV for Cr, +0.3 to +0.4 eV for Fe and +0.2 to +0.9 eV for Co (at most 0.3%), and no other element was tested. A distance between such a line and another element's has that error too, and shifts between like compounds should be surer. On the molecules by which we chose the PAW files, r²SCAN's shifts differed on average from those of all-electron PySCF, whose whole core relaxes, by 0.03 eV for F (3%; 8 molecules; 0.01 eV in the final-state part alone), 0.09 eV for Ti (3%; 3 molecules; 0.10 eV in the final-state part alone) and 0.04 eV for N (1%; 8 molecules; 0.02 eV in the final-state part alone). In tests on Al, Cu or Ru, a line moved by 0.02 eV on average and 0.07 at most with the holes twice as far apart, at the same coverage (6 holes, in PBEsol); by 0.01 eV on average and 0.02 at most with a finer k-mesh (6 holes, in PBEsol); by 0.04 eV on average and 0.14 at most with a cutoff of 600 eV and exact projectors (6 holes, in r²SCAN). At the top of a tall species the holes' distance moved one by 0.11 eV. No thicker slab of a metal was tested. A line also depends on its structure: bonds 0.02 Å shorter moved one molecule's Hf 4f by 0.22 eV.", "substrate": {"about": "Its own lines are of a hole in a supercell of 128 atoms of the bulk crystal, at the slab's calculated lattice. The scales' crystals have lattices of their own, so even a pure metal's line can differ a little from the one that sets its scale.", "binding_energy_eV": {"Ti 2p3/2": {"r²SCAN": 454.73, "RPBE": 454.75, "PBEsol": 454.76}, "N 1s": {"r²SCAN": 397.22, "RPBE": 397.22, "PBEsol": 397.43}}, "clean_face's_work_function_eV": {"r²SCAN": 4.34, "RPBE": 4.2, "PBEsol": 4.43}}, "lines": [{"line": "F 1s", "atom": "F1", "which_is": "F bonded to 3 Ti", "atoms_like_it_with_itself": 12, "bond_lengths_ang": {"Ti": [2.13, 2.13, 2.13]}, "height_over_the_clean_face's_outermost_heavy_atom_ang": 0.0, "binding_energy_eV": {"r²SCAN": 686.03, "RPBE": 685.79, "PBEsol": 685.89}, "in_r²SCAN": {"bader_charge_without_and_with_the_hole_e": [-0.79, -0.06], "correction_for_the_hole's_images_already_included_eV": -0.02}}, {"line": "Ti 2p3/2", "atom": "Ti2", "which_is": "Ti bonded to 3 N and 3 F", "atoms_like_it_with_itself": 12, "bond_lengths_ang": {"N": [2.04, 2.04, 2.04], "F": [2.13, 2.13, 2.13]}, "height_over_the_clean_face's_outermost_heavy_atom_ang": -1.3, "binding_energy_eV": {"r²SCAN": 454.52, "RPBE": 454.57, "PBEsol": 454.6}, "shifts": [{"from": "the substrate's own line", "eV": {"r²SCAN": -0.21, "RPBE": -0.18, "PBEsol": -0.16}, "initial-state_part_in_r²SCAN_eV": 0.03, "final-state_part_in_r²SCAN_eV": -0.24}], "in_r²SCAN": {"bader_charge_without_and_with_the_hole_e": [1.77, 1.4], "correction_for_the_hole's_images_already_included_eV": 0.0}}, {"line": "N 1s", "atom": "N3", "which_is": "N bonded to 6 Ti", "atoms_like_it_with_itself": 12, "bond_lengths_ang": {"Ti": [2.04, 2.04, 2.04, 2.11, 2.11, 2.11]}, "height_over_the_clean_face's_outermost_heavy_atom_ang": -2.3, "binding_energy_eV": {"r²SCAN": 397.65, "RPBE": 397.66, "PBEsol": 397.86}, "shifts": [{"from": "the substrate's own line", "eV": {"r²SCAN": 0.43, "RPBE": 0.44, "PBEsol": 0.42}, "initial-state_part_in_r²SCAN_eV": 0.31, "final-state_part_in_r²SCAN_eV": 0.12}], "in_r²SCAN": {"bader_charge_without_and_with_the_hole_e": [-1.85, -1.54], "correction_for_the_hole's_images_already_included_eV": 0.0}}, {"line": "Ti 2p3/2", "atom": "Ti4", "which_is": "Ti bonded to 6 N", "atoms_like_it_with_itself": 12, "bond_lengths_ang": {"N": [2.11, 2.11, 2.11, 2.13, 2.13, 2.13]}, "height_over_the_clean_face's_outermost_heavy_atom_ang": -3.6, "binding_energy_eV": {"r²SCAN": 454.68, "RPBE": 454.71, "PBEsol": 454.72}, "shifts": [{"from": "the substrate's own line", "eV": {"r²SCAN": -0.05, "RPBE": -0.04, "PBEsol": -0.04}, "initial-state_part_in_r²SCAN_eV": -0.17, "final-state_part_in_r²SCAN_eV": 0.12}], "in_r²SCAN": {"bader_charge_without_and_with_the_hole_e": [1.75, 1.39], "correction_for_the_hole's_images_already_included_eV": 0.0}}], "agreement_of_the_functionals": {"shifts_whose_sign_they_agree_on": 2, "shifts_whose_sign_they_disagree_on": 0, "other_shifts_within_0.1_eV_of_zero_in_one_or_more": 1, "their_mean_span": "0.03 eV, or 12% of the shifts' mean size"}, "structure": {"about": "In Å, with z along the outward normal. The atoms with lines are numbered, and the slab's nearest atoms follow.", "cell_ang": [[10.347, 0.0, 0.0], [-5.174, 8.961, 0.0], [0.0, 0.0, 20.0]], "atoms": ["F1 0.00 0.00 0.00", "Ti2 -1.72 2.98 -1.25", "N3 -3.45 0.00 -2.34", "Ti4 -5.18 0.00 -3.55", "N -3.45 2.99 -2.34", "N -0.87 1.49 -2.34", "N -0.87 4.48 -2.34", "Ti -4.32 -1.49 -1.25", "Ti -4.32 1.49 -1.25", "Ti -1.73 0.00 -1.25", "Ti -2.59 -1.49 -3.55", "Ti -2.59 1.49 -3.55", "N -6.04 -1.49 -2.34", "N -6.04 1.49 -2.34", "N -4.31 1.49 -4.80", "N -6.90 0.00 -4.80", "N -4.31 -1.49 -4.80", "Ti 0.86 -1.50 -1.25", "Ti 0.86 1.49 -1.25", "F -2.59 1.49 0.00", "F -2.59 4.48 0.00", "F 0.00 2.99 0.00", "Ti -2.59 4.48 -3.55", "Ti 0.00 2.99 -3.55", "Ti -6.90 0.00 -1.25", "N 1.72 0.00 -2.34", "F -2.59 -1.49 -0.01", "N -0.86 -1.49 -2.34"]}, "run_times": ["the ground state of a slab in VASP, in PBEsol and then RPBE and then r²SCAN (108 atoms): 1,775 s on 16 vCPUs (AMD EPYC).", "a core hole of a slab in VASP, in PBEsol and then RPBE and then r²SCAN, 4 runs (108 atoms): 2,622 to 3,379 s each on 16 vCPUs (AMD EPYC).", "a ground state or a core hole in VASP, with no result as it ran out of memory: 20 s on 16 vCPUs (Intel Xeon).", "the ground state of a crystal in VASP, in PBEsol and then RPBE and then r²SCAN (128 atoms): 4,989 s on 32 vCPUs (Intel Xeon).", "a core hole of a crystal in VASP, in PBEsol and then RPBE and then r²SCAN, 2 runs (128 atoms): 7,140 to 7,845 s each on 16 vCPUs (AMD EPYC, Intel Xeon)."]}